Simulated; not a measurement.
{"material": "amorphous Ti₄₈Lu₄₀Zr₁₂ oxide", "nominal_atomic_percent": {"Lu": 14.29, "O": 64.29, "Ti": 17.14, "Zr": 4.29}, "how_its_cells_were_made": "The learned potential PET-MAD-S 1.6 cooled 6 melts of about 98 atoms (starting temperature 3500 to 4400 K) at 77 to 97 K/ps, with its pressure corrected to DFT's, to 45% of their starting temperature, and then to 300 K in a few ps. VASP, in r²SCAN+rVV10 without spin, then relaxed each glass's atoms and volume at 0 K. Springs kept the hot anions from pairing. So fast a quench leaves more disorder than a real glass has, and the composition may really crystallise or unmix.", "cell": "Number 6 of 6. One cell's values scatter about the glass's.", "atoms_in_the_cell": {"Lu": 14, "O": 63, "Ti": 17, "Zr": 4}, "structure": {"method": "A learned potential's quench, last relaxed in r²SCAN+rVV10 by our DFT code.", "cubic_cell_side_angstrom": 10.575, "positions_angstrom": {"Lu": [[7.83, 8.43, 1.93], [8.66, 3.01, 3.71], [10.34, 0.05, 3.69], [2.27, 5.22, 3.29], [4.16, 8.26, 1.74], [7.47, 7.8, 8.68], [10.57, 9.75, 7.87], [3.75, 7.8, 8.4], [8.24, 1.56, 6.96], [1.32, 2.46, 1.92], [6.06, 0.23, 3.52], [2.64, 4.81, 7.03], [9.76, 5.47, 0.79], [6.07, 5.63, 3.11]], "O": [[1.91, 0.25, 8.12], [6.94, 2.64, 5.39], [8.04, 6.11, 10.14], [6.52, 10.52, 5.68], [5.0, 8.97, 3.68], [4.35, 1.26, 2.89], [6.07, 4.36, 1.32], [6.28, 1.49, 8.04], [3.49, 9.11, 10.23], [2.26, 0.68, 1.08], [8.56, 4.9, 2.56], [1.97, 8.3, 2.01], [9.87, 1.14, 8.63], [3.78, 6.28, 0.65], [6.06, 5.27, 5.39], [4.39, 4.3, 9.82], [4.05, 6.49, 3.45], [10.44, 4.84, 9.22], [0.62, 6.39, 4.1], [7.59, 7.08, 3.79], [4.01, 1.07, 6.36], [4.44, 3.42, 7.23], [3.82, 6.46, 6.55], [6.98, 2.19, 2.47], [9.83, 1.63, 2.16], [9.7, 7.24, 2.05], [9.65, 7.78, 8.36], [0.64, 6.96, 10.44], [2.43, 6.11, 8.83], [9.66, 1.66, 5.12], [9.92, 9.72, 1.7], [6.77, 3.7, 9.38], [0.64, 9.75, 10.11], [7.94, 9.19, 10.38], [2.19, 8.26, 4.9], [2.45, 3.95, 5.02], [3.78, 1.38, 9.15], [8.71, 4.82, 5.02], [1.14, 2.51, 6.89], [0.29, 3.67, 3.63], [8.13, 9.87, 3.65], [1.13, 4.73, 1.39], [9.11, 3.34, 7.79], [0.73, 5.89, 6.76], [7.79, 5.7, 7.67], [1.52, 1.33, 3.91], [5.5, 1.96, 0.28], [4.31, 9.09, 6.78], [7.87, 1.16, 10.56], [5.0, 3.72, 3.73], [3.21, 3.59, 1.71], [1.46, 8.13, 7.55], [6.01, 9.85, 1.4], [2.11, 3.45, 8.81], [9.28, 7.18, 5.52], [5.88, 9.59, 8.78], [0.55, 2.25, 10.44], [5.55, 6.82, 9.14], [8.47, 9.98, 7.25], [6.08, 7.06, 1.43], [10.39, 9.34, 5.53], [6.89, 7.77, 6.45], [8.81, 3.58, 0.18]], "Ti": [[2.5, 0.03, 10.07], [6.55, 10.41, 10.32], [0.21, 2.89, 8.68], [5.17, 2.75, 9.03], [4.79, 2.71, 2.08], [0.73, 7.54, 5.69], [9.35, 6.14, 3.77], [5.37, 0.0, 7.09], [7.65, 6.07, 5.95], [0.54, 8.36, 1.06], [8.36, 4.57, 9.02], [7.23, 2.87, 0.71], [0.98, 2.67, 4.97], [0.52, 6.69, 8.48], [5.49, 5.78, 0.03], [5.42, 3.55, 5.51], [2.8, 1.7, 7.56]], "Zr": [[4.07, 7.86, 5.13], [8.19, 9.01, 5.53], [9.82, 0.69, 0.26], [2.49, 4.86, 10.42]]}}, "density": {"method": "The volume that VASP's r²SCAN+rVV10 gave after the learned potential's quench.", "known_error": "It was 4% from the measured density (root mean square) in 45 oxide glasses and dense films.", "g_per_cm3": 6.51}, "thermal_conductivity": {"method": "Calculated by the harmonic theory of Allen and Feldman, in r²SCAN+rVV10 without spin, by our plane-wave PAW DFT code. That relaxed the cell's atoms again at its volume, to 0.003 eV/Å, and found its force constants by perturbation theory, at 500 eV and Γ. They were interpolated to 4×4×4 wavevectors, with the long-ranged forces of the Born charges. A mode's diffusivity sums its couplings to the others by the heat flux, and we gave that sum's delta function a Gaussian's standard deviation of 1.2 meV, which is four spacings of the lower half of the modes. The modes have Bose–Einstein statistics, and the structure is frozen at every temperature. Anharmonicity, the long free paths of sound waves, any electrons' heat and a film's interfaces are left out.", "known_error": "It usually reads low, and it failed its check on films. For about 55 bulk oxide glasses at room temperature, it gave a median 0.8 of the measured value, and 0.65 to 1.1 for eight in ten. About a quarter of those were measured as diffusivities, which we multiplied by our own heat capacities. For 19 oxide and nitride films the median was 0.8 too, but that range was 0.5 to 1.6, and it predicted the changes between one laboratory's films no better than assuming none. In–Zn and In–Ga–Zn oxides read 0.45 to 0.75, and no oxide of Hf or Zr could be checked. Other temperatures are nearly unchecked, and the cold values can be much lower still, as Si₃N₄'s was at 100 K.", "at_300_k_w_per_m_k": 0.89, "along_x_y_and_z_at_300_k_w_per_m_k": [0.891, 0.862, 0.917], "by_temperature_w_per_m_k": {"100 K": 0.399, "150 K": 0.578, "200 K": 0.717, "250 K": 0.818, "300 K": 0.89, "400 K": 0.981, "500 K": 1.03, "600 K": 1.06}}, "dielectric_response": {"method": "Perturbation theory in r²SCAN+rVV10 by our DFT code, on a shifted 2×2×2 mesh, with the ions' part from the harmonic modes at Γ. One soft mode can dominate that part in a cell.", "known_error": "These weren't themselves checked against measurements. In 356 oxide cells both constants were a median 2% above those of a method in VASP, whose static constant erred by about 25% against measured oxides. That one was 1.6 to 1.8 times too high for five of nine films with much La or Zr, and only 0.4 to 0.6 of the four highest measured constants, those of Nb₂O₅, SrTa₂O₆, LaLuO₃ and a bismuth borate.", "electronic_dielectric_constant": 4.75, "static_dielectric_constant": 22.9, "mean_born_charges_e": {"Lu": 3.91, "O": -2.48, "Ti": 4.73, "Zr": 5.19}}, "run_times": ["r²SCAN+rVV10 relaxation, perturbation theory with a field and Allen–Feldman sums in our DFT code (98 atoms): 722 s on 16 vCPUs (AMD EPYC)."]}